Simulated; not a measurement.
{"formula": "YAuO3", "space_group": "Pbcm", "property": "Bader charges", "method": {"name": "r²SCAN, with Bader's analysis of the density", "program": "our DFT code", "known_error": "In our tests on over 100 crystals, our DFT code's and VASP's mean charges of an element differed by 0.01 e in the median, and by about 0.3 e at most, in perchlorates, where our DFT code's match a calculation with all the electrons."}, "notes": ["Sites are numbered by element in the order of the structure's list, and are given only where an element's atoms differ by 0.05 e or more.", "A Bader charge is not an oxidation state: in a salt it's usually smaller, and in an alloy it also counts how the atoms share the space.", "Our own script averages the atoms' charges, and gives any maximum of the density on a bond between two like atoms of a non-metal or metalloid to those atoms.", "The values leave out spin–orbit coupling.", "The remaining notes are on the crystal's structure and ground state.", "In our tests on compounds of Rh, Ir, Pd, Pt or Au with oxygen or a halogen, the gap in r²SCAN was typically 30 to 50% narrower than HSE06's, which may itself be too wide."], "structure": {"cell": {"a": 3.788, "b": 12.748, "c": 5.537}, "sites": [["Y", "4d", 0.2372, 0.0765, 0.25], ["Au", "4d", 0.4426, 0.8305, 0.25], ["O", "4c", 0.2939, 0.25, 0], ["O", "8e", 0.2443, 0.5758, 0.0003]], "relaxed_in": "r²SCAN", "starting_structure": "a calculated one from the Alexandria database"}, "values": {"mean_charges_e": {"Y": 2.29, "Au": 1.13, "O": -1.14}, "charges_of_unlike_sites_e": {"O1": -1.0, "O2": -1.2}, "mean_basin_volumes_Å3": {"Y": 12.3, "Au": 17.6, "O": 12.3}}, "ground_state": {"method": "r²SCAN", "program": "our DFT code", "energy_above_hull_meV_per_atom": 0, "magnetic_order": "none"}, "run_times": {"this_property": ["Our DFT code, r²SCAN single point with Bader charges (20 atoms, 140 k-points): 34 s on 4 vCPUs (AMD EPYC)."]}}